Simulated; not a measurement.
{"material": "amorphous SiO₂", "defect": "Eu in place of Si", "method": "These results are calculated by density functional theory, in the hybrid HSE06 unless a key names another functional. The film is modelled by 6 periodic cells, with no surface, which were chosen from 12 for a low energy, a wide gap and few dangling bonds. First the learned potential PET-MAD-S 1.6 quenched them from the melt at about 80 K/ps, with springs to keep hot anions from pairing. r²SCAN then aged each by keeping whichever of over 100 local disturbances lowered it, and r²SCAN+rVV10 relaxed it to zero stress. Plain r²SCAN then relaxed its atoms once more. Each site is a random Si atom of a cell. The film only relaxes about the defect, and isn't melted or annealed with it, so an impurity that was there during growth may be bonded otherwise. Our plane-wave PAW DFT code relaxed each charge at fixed volume and spin, first in r²SCAN (500 eV) from distorted starts and from the neighbouring charges' structures, and then in HSE06 (450 eV) from the best of those, at the k-point (¼, ¼, ¼), with Γ too for the band edges. Spin–orbit coupling and zero-point motion are left out. Charged cells have Kumagai and Oba's correction, and vertical levels that of Gake et al., both in our own code, with the film's dielectric constants from perturbation theory in r²SCAN, at Γ in one to three of its cells.", "known_error": "In our tests, mostly on vacancies, H and main-group guests in oxides and nitrides, a site's thermodynamic level in HSE06 moved by 0.05 eV in VASP at the same structures (root mean square), by 0.2 in a cell four times as large, and by 0.2 with 60% more starts, which moved a mean of six sites by 0.1. Most hardly moved, and a few by 1 eV or more. Those starts moved HSE06's vertical levels by 0.4 eV, and formation energies in both HSE06 and r²SCAN by 0.2, apart from two sites in Si₃N₄. Where we compared them, HSE06's gaps of such cells lay from about 1.5 eV under measured ones (SiO₂ and AlN) to about 1 over (Nb₂O₅), so whether a level near an edge is in a real film's gap isn't settled.", "check_against_measurements": "In HSE06, eleven vertical levels in amorphous oxides were 0.9 eV from measured absorption, photoemission and detrapping energies (root mean square), which misses our bar of 0.6, though an absorption also has the attraction that these leave out. The error in a change was 1.2 eV, against 2.1 for predicting none. HSE06's thermodynamic levels in two silicate glasses failed against redox potentials in melts: under 80% of pairs were in order, and changes were worse than predicting none. A melt compensates each charge and these cells don't, and the errors follow the defect's charge, by about 1 eV for each unit.", "warnings": ["Where a relaxed state has an unpaired hole on the film's anions, its spin was only tried parallel to the 4f shell's.", "Some of these results are doubtful; see the notes after them."], "definitions": "A level is the Fermi level at which two relaxed charges are equal in energy, whatever barrier lies between them. A vertical level keeps the atoms of its first charge, and has no attraction between electron and hole. Each method's edges are its own highest filled and lowest empty levels of the same cell with nothing added. They can be tail states, and they and the film's own traps can lie on the miscoordinated atoms that a fast quench leaves. U is the level at which a charge gains an electron less that at which it loses one. It is given only at sites where every carrier is on or beside the defect, and the spin on the Eu changes in both steps with no bond between anions made or broken, so its mean needn't be the difference of the mean levels. A carrier counts as spread if under about half of it lies in a sphere of 15 atoms' volume. So small a cell can't hold a shallow, hydrogen-like state. A state with no unpaired electron is spin-restricted. Each method has its own state of each charge, which is the lowest that it found, except that one with a spread carrier has to be 0.7 eV lower to count, and one with a carrier trapped elsewhere 0.5 eV. Charges that weren't tried can be lower, as the film itself can trap further carriers. A bond is any contact within 0.45 Å of the covalent radii's sum that no third atom bridges at over 80°. Formation energies have the Fermi level at the method's own valence edge, and exchange atoms with distorted bcc Eu and Si. They leave out what the glass itself gained, where undoing the defect shows a gain. If the Eu held all the change, its formal valence would be the charge plus 4. An atom's spin or share is that in its Voronoi cell.", "charges_tried": ["0", "−1", "−2"], "site": "4 of 6", "place_angstrom": [6.05, 6.09, 3.54], "bonds_of_the_Si_that_was_there_in_r2scan": "O at 1.61, O at 1.61, O at 1.62, O at 1.62 Å", "the_host_cells_atoms_by_number_of_bonds_in_r2scan": {"O": {"2": 72}, "Si": {"4": 36}}, "structure_before_relaxing_made_from_the_r2scan_host": {"lattice_angstrom": [[11.41, 0.223, 0.147], [0.223, 12.046, -0.093], [0.147, -0.094, 12.041]], "positions_angstrom": {"O1": [6.45, 6.72, 9.76], "O2": [2.23, 5.91, 9.3], "O3": [4.02, 2.93, 5.45], "O4": [10.4, 8.56, 7.47], "O5": [5.74, 7.65, 3.22], "O6": [7.11, 5.96, 4.76], "O7": [0.32, 7.21, 5.34], "O8": [8.82, 6.35, 10.98], "O9": [1.37, 2.46, 5.57], "O10": [2.19, 7.84, 0.59], "O11": [10.82, 7.59, 9.81], "O12": [8.54, 3.82, 3.38], "O13": [9.56, 9.75, 0.67], "O14": [0.62, 6.13, 2.06], "O15": [2.11, 3.49, 10.1], "O16": [2.99, 0.72, 0.73], "O17": [9.32, 1.79, 11.4], "O18": [7.53, 3.39, 10.34], "O19": [2.1, 5.39, -0.1], "O20": [8.38, 8.29, 9.2], "O21": [4.98, 0.57, 4.84], "O22": [0.73, 9.84, 1.33], "O23": [10.17, 10.09, 9.67], "O24": [11.16, 5.97, 7.54], "O25": [3.62, 11.52, 2.97], "O26": [10.0, 3.88, 6.52], "O27": [7.49, 8.54, 4.92], "O28": [10.43, 8.42, 2.69], "O29": [8.2, 3.86, 0.78], "O30": [3.13, 5.92, 2.19], "O31": [2.86, -0.24, 10.22], "O32": [2.95, 11.1, 7.57], "O33": [11.42, 5.29, 10.76], "O34": [10.65, 7.32, 0.34], "O35": [8.27, 2.16, 5.46], "O36": [7.47, 8.48, 11.68], "O37": [3.11, 10.21, 0.08], "O38": [9.35, 5.94, 2.15], "O39": [6.85, 1.59, 12.06], "O40": [8.44, 2.44, 8.03], "O41": [0.8, 11.22, 8.96], "O42": [5.89, 10.27, 3.75], "O43": [2.76, 7.3, 4.4], "O44": [5.35, 11.64, 11.32], "O45": [9.19, 6.81, 5.99], "O46": [11.1, 11.71, 11.49], "O47": [2.26, 4.69, 4.49], "O48": [6.73, 4.58, 8.16], "O49": [2.59, 4.38, 7.09], "O50": [1.54, 11.88, 5.49], "O51": [7.61, 9.15, 2.22], "O52": [5.39, 0.44, 1.81], "O53": [3.8, 2.08, 2.99], "O54": [6.28, 2.6, 3.87], "O55": [11.81, 1.99, 10.95], "O56": [10.29, 11.2, 2.79], "O57": [11.46, 3.49, 8.66], "O58": [3.84, 10.42, 5.31], "O59": [6.74, 5.4, 2.25], "O60": [1.11, 9.35, 10.81], "O61": [11.14, 1.33, 4.03], "O62": [2.44, 7.03, 6.97], "O63": [10.72, 1.42, 1.46], "O64": [1.68, 9.3, 5.96], "O65": [4.7, 5.42, 4.09], "O66": [1.8, 1.4, 8.53], "O67": [9.22, 4.8, 8.84], "O68": [4.54, 5.96, 8.07], "O69": [8.6, 1.27, 3.06], "O70": [7.46, 11.13, 0.4], "O71": [6.77, 7.05, 7.12], "O72": [10.57, 1.37, 6.57], "Si73": [7.89, 2.45, 3.93], "Si74": [8.23, 4.77, 2.11], "Si75": [3.82, 0.72, 2.11], "Si76": [6.12, 0.23, 0.39], "Si77": [1.97, 6.35, 1.17], "Si78": [8.0, 2.65, 11.69], "Si79": [2.95, 5.78, 7.85], "Si80": [3.76, 11.54, 11.54], "Si81": [0.41, 1.15, 5.37], "Si82": [2.25, 11.88, 8.77], "Si83": [7.95, 3.77, 8.85], "Si84": [1.83, 7.72, 5.65], "Si85": [2.46, 10.69, 6.08], "Si86": [10.61, 7.2, 6.61], "Si87": [1.05, 2.46, 9.49], "Si88": [10.56, 6.99, 1.92], "Si89": [4.66, 11.19, 4.19], "Si90": [10.52, 4.55, 7.9], "Si91": [2.54, 3.59, 5.66], "Si92": [7.95, 9.63, 0.71], "Si93": [9.93, 8.66, 9.0], "Si94": [10.43, 6.55, 10.97], "Si95": [10.15, 0.79, 2.86], "Si96": [11.5, 10.68, 10.33], "Si97": [10.6, 9.87, 1.92], "Si98": [10.74, 1.23, 11.89], "Si99": [1.75, 9.32, 0.18], "Si100": [3.17, 5.84, 3.8], "Si101": [6.7, 8.92, 3.54], "Si102": [7.73, 7.46, 10.43], "Si103": [1.66, 4.98, 10.49], "Si104": [4.8, 2.09, 4.31], "Si105": [9.32, 2.41, 6.65], "Si106": [7.63, 7.13, 5.74], "Si107": [6.13, 6.09, 8.27], "Eu108": [6.05, 6.09, 3.54]}}, "gap_in_hse06_ev": 7.47, "gap_in_r2scan_ev": 6.37, "levels": [{"charges": "0/−1", "above_valence_edge_in_hse06_ev": 2.39, "below_conduction_edge_in_hse06_ev": 5.08, "above_valence_edge_in_r2scan_ev": 1.71, "notes_on_hse06": ["Here the spin changes on the atoms beside the Eu, and hardly on the Eu itself."]}, {"charges": "−1/−2", "above_valence_edge_in_hse06_ev": 7.12, "below_conduction_edge_in_hse06_ev": 0.35, "above_valence_edge_in_r2scan_ev": 6.05}], "vertical_levels": [{"from_charge": "0", "to_charge": "−1", "above_valence_edge_in_hse06_ev": 4.48, "below_conduction_edge_in_hse06_ev": 3.0}, {"from_charge": "−1", "to_charge": "0", "above_valence_edge_in_hse06_ev": 1.22, "below_conduction_edge_in_hse06_ev": 6.25}, {"from_charge": "−1", "to_charge": "−2", "above_valence_edge_in_hse06_ev": 8.24, "below_conduction_edge_in_hse06_ev": -0.77, "notes_on_hse06": ["Here it lies within the conduction band."]}, {"from_charge": "−2", "to_charge": "−1", "above_valence_edge_in_hse06_ev": 5.79, "below_conduction_edge_in_hse06_ev": 1.68}], "states_in_hse06": [{"charge": "0", "unpaired_electrons": 7, "carriers": "on or beside the defect", "lowest_of_the_charges_tried_at_fermi_levels": "below 2.39 eV", "formation_energy_in_r2scan_ev": 4.0, "bonds_of_the_added_Eu": "O at 2.10, O at 2.14, O at 2.25, O at 2.32, O at 2.76, O at 2.79, O at 2.81 Å", "atoms_with_most_spin": [{"atom": "Eu108", "spin": 6.01}, {"atom": "O5", "spin": 0.55, "from_the_added_atom_angstrom": 2.3, "bonds": "Si at 1.64, Eu at 2.32 Å"}, {"atom": "O65", "spin": 0.41, "from_the_added_atom_angstrom": 2.3, "bonds": "Si at 1.61, Eu at 2.25 Å"}], "other_minima": [{"uncorrected_energy_over_this_in_hse06_ev": 0.07, "unpaired_electrons": 7}], "unpaired_electrons_tried_in_either_method": [7], "starts": {"HSE06": 3, "r²SCAN": 9}, "largest_force_ev_per_angstrom": 0.018, "relaxed_positions_of_atoms_that_moved_over_0.15_angstrom": {"O1": [6.53, 6.57, 9.84], "O4": [10.15, 8.63, 7.55], "O5": [5.47, 7.53, 3.08], "O6": [7.18, 5.63, 4.79], "O7": [0.19, 7.37, 5.52], "O10": [2.46, 7.86, 0.66], "O12": [8.3, 3.78, 3.02], "O13": [9.48, 9.68, 0.82], "O14": [0.86, 6.16, 2.04], "O17": [9.32, 1.23, 11.23], "O18": [7.57, 3.01, 10.28], "O19": [2.35, 5.43, -0.1], "O20": [8.33, 8.37, 9.44], "O24": [10.97, 6.07, 7.65], "O27": [7.14, 8.29, 4.98], "O28": [10.49, 8.29, 2.74], "O29": [8.76, 3.53, 0.48], "O30": [3.33, 5.95, 2.35], "O32": [3.09, 11.37, 7.48], "O33": [11.56, 5.37, 10.85], "O34": [10.82, 7.41, 0.36], "O35": [8.3, 2.36, 5.32], "O36": [7.4, 8.3, 11.85], "O38": [9.78, 5.64, 1.99], "O39": [6.99, 1.47, 12.25], "O40": [8.4, 2.38, 7.88], "O41": [1.01, 10.99, 8.88], "O42": [5.78, 10.17, 3.73], "O43": [2.38, 7.59, 4.32], "O46": [11.57, 11.65, 11.46], "O47": [2.26, 4.86, 4.52], "O48": [6.59, 4.4, 8.3], "O51": [7.51, 8.93, 2.36], "O55": [11.7, 2.14, 11.03], "O59": [7.18, 5.45, 1.4], "O60": [1.24, 9.18, 10.79], "O63": [10.65, 1.29, 1.42], "O64": [1.62, 9.41, 6.23], "O65": [4.52, 6.13, 4.65], "O66": [1.63, 1.41, 8.61], "O67": [9.1, 4.68, 8.88], "O70": [7.33, 10.94, 0.58], "O71": [6.83, 6.82, 7.19], "Si74": [8.53, 4.65, 1.64], "Si77": [2.24, 6.37, 1.2], "Si78": [8.19, 2.32, 11.59], "Si83": [7.89, 3.6, 8.83], "Si84": [1.69, 7.87, 5.77], "Si86": [10.42, 7.28, 6.69], "Si88": [10.77, 6.91, 1.9], "Si92": [7.87, 9.46, 0.88], "Si96": [11.71, 10.56, 10.3], "Si98": [10.8, 1.08, 11.85], "Si100": [3.07, 6.17, 3.97], "Si101": [6.47, 8.72, 3.59], "Si102": [7.75, 7.36, 10.57], "Si106": [7.51, 6.86, 5.71], "Si107": [6.13, 5.96, 8.36], "Eu108": [5.94, 5.25, 3.14]}}, {"charge": "−1", "unpaired_electrons": 6, "carriers": "on or beside the defect", "lowest_of_the_charges_tried_at_fermi_levels": "above 2.39 eV and below 7.12 eV", "formation_energy_in_r2scan_ev": 5.71, "correction_included_in_hse06_ev": 0.22, "bonds_of_the_added_Eu": "O at 2.13, O at 2.15, O at 2.19, O at 2.20, O at 2.63 Å", "atoms_with_most_spin": [{"atom": "Eu108", "spin": 6.02}], "unpaired_electrons_tried_in_either_method": [6], "starts": {"HSE06": 1, "r²SCAN": 11}, "largest_force_ev_per_angstrom": 0.022, "relaxed_positions_of_atoms_that_moved_over_0.15_angstrom": {"O3": [3.89, 2.95, 5.36], "O4": [10.19, 8.63, 7.54], "O5": [5.55, 7.82, 2.95], "O6": [7.15, 5.77, 4.7], "O7": [0.19, 7.4, 5.49], "O10": [2.43, 7.85, 0.71], "O12": [8.44, 3.75, 3.07], "O14": [0.79, 6.15, 2.04], "O17": [9.29, 1.24, 11.21], "O18": [7.61, 3.12, 10.29], "O19": [2.31, 5.43, -0.08], "O20": [8.35, 8.41, 9.41], "O23": [10.28, 10.13, 9.78], "O24": [11.02, 6.06, 7.59], "O27": [7.25, 8.42, 4.93], "O29": [8.8, 3.51, 0.51], "O30": [3.25, 5.88, 2.39], "O32": [3.08, 11.38, 7.45], "O33": [11.54, 5.35, 10.84], "O34": [10.8, 7.4, 0.34], "O35": [8.26, 2.35, 5.35], "O36": [7.46, 8.36, 11.85], "O38": [9.68, 5.7, 1.97], "O39": [6.95, 1.53, 12.16], "O41": [1.05, 10.92, 8.88], "O43": [2.44, 7.43, 4.37], "O46": [11.59, 11.69, 11.44], "O47": [1.96, 4.73, 4.52], "O48": [6.63, 4.48, 8.27], "O51": [7.69, 9.18, 2.36], "O55": [11.65, 2.17, 11.06], "O59": [7.11, 5.29, 1.36], "O60": [1.23, 9.17, 10.85], "O63": [10.59, 1.27, 1.43], "O64": [1.7, 9.37, 6.19], "O65": [4.34, 5.6, 4.72], "O66": [1.59, 1.37, 8.66], "Si74": [8.48, 4.61, 1.69], "Si77": [2.19, 6.35, 1.25], "Si78": [8.19, 2.37, 11.57], "Si84": [1.72, 7.82, 5.76], "Si86": [10.44, 7.29, 6.67], "Si88": [10.71, 6.92, 1.89], "Si96": [11.72, 10.55, 10.33], "Si100": [2.97, 5.93, 4.04], "Si106": [7.52, 6.97, 5.65], "Eu108": [5.79, 5.69, 3.06]}}, {"charge": "−2", "unpaired_electrons": 7, "carriers": "on or beside the defect", "lowest_of_the_charges_tried_at_fermi_levels": "above 7.12 eV", "formation_energy_in_r2scan_ev": 11.76, "correction_included_in_hse06_ev": 1.27, "bonds_of_the_added_Eu": "O at 2.30, O at 2.32, O at 2.35, O at 2.41, O at 2.64 Å", "atoms_with_most_spin": [{"atom": "Eu108", "spin": 6.93}], "unpaired_electrons_tried_in_either_method": [7], "starts": {"HSE06": 1, "r²SCAN": 10}, "largest_force_ev_per_angstrom": 0.053, "relaxed_positions_of_atoms_that_moved_over_0.15_angstrom": {"O3": [3.9, 2.97, 5.36], "O4": [10.14, 8.67, 7.56], "O5": [5.42, 7.91, 2.92], "O6": [7.17, 5.61, 4.81], "O7": [0.17, 7.44, 5.53], "O10": [2.4, 7.84, 0.72], "O12": [8.32, 3.76, 2.93], "O17": [9.29, 1.17, 11.19], "O18": [7.61, 3.04, 10.23], "O19": [2.32, 5.43, -0.06], "O20": [8.33, 8.42, 9.47], "O23": [10.26, 10.16, 9.79], "O24": [10.99, 6.1, 7.64], "O27": [7.21, 8.31, 4.9], "O29": [8.85, 3.46, 0.43], "O30": [3.21, 5.9, 2.43], "O32": [3.07, 11.42, 7.45], "O33": [11.57, 5.39, 10.85], "O34": [10.78, 7.43, 0.34], "O35": [8.32, 2.44, 5.27], "O36": [7.47, 8.32, 11.88], "O38": [9.66, 5.68, 1.92], "O39": [6.96, 1.5, 12.14], "O40": [8.38, 2.43, 7.83], "O41": [1.06, 10.9, 8.87], "O42": [5.99, 10.36, 3.87], "O43": [2.39, 7.48, 4.38], "O46": [11.64, 11.71, 11.43], "O47": [1.92, 4.77, 4.51], "O48": [6.6, 4.47, 8.29], "O51": [7.67, 9.17, 2.39], "O55": [11.62, 2.21, 11.07], "O57": [11.45, 3.64, 8.73], "O59": [7.12, 5.32, 1.09], "O60": [1.21, 9.16, 10.85], "O63": [10.6, 1.25, 1.42], "O64": [1.67, 9.41, 6.23], "O65": [4.27, 5.65, 4.88], "O66": [1.55, 1.38, 8.69], "O71": [6.81, 6.91, 7.17], "O72": [10.5, 1.41, 6.44], "Si73": [7.82, 2.5, 3.75], "Si74": [8.44, 4.63, 1.54], "Si77": [2.18, 6.34, 1.28], "Si78": [8.2, 2.32, 11.54], "Si84": [1.7, 7.86, 5.79], "Si86": [10.41, 7.32, 6.7], "Si87": [0.94, 2.55, 9.6], "Si88": [10.69, 6.91, 1.87], "Si92": [7.93, 9.53, 0.86], "Si93": [9.86, 8.75, 9.13], "Si96": [11.73, 10.55, 10.33], "Si100": [2.98, 5.98, 4.1], "Si101": [6.5, 8.84, 3.52], "Si102": [7.75, 7.38, 10.58], "Si103": [1.78, 5.02, 10.56], "Si105": [9.31, 2.52, 6.5], "Si106": [7.49, 6.87, 5.65], "Eu108": [5.77, 5.61, 2.99]}}], "notes_on_the_results": {"warnings": ["HSE06 often shares a hole between two O in silica, as at five of our six sites of Al there, where spin resonance finds it on one."]}}